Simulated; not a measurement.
{"formula": "La3CSe2", "space_group": "C2/c", "property": "optical response and colour of a metal", "method": {"name": "r²SCAN+rVV10", "program": "dft", "known_error": "In our tests on 21 metals, its reflectance near 633 nm missed the measured one by 4 percentage points in the median, but by 19 to 28 in copper, TiN and AuAl₂, and in an earlier test by 38 in VN."}, "notes": ["The spectrum is that of independent particles, without local fields or spin–orbit coupling. The free electrons' damping isn't calculated, but taken as 0.1 eV. The transitions between bands are smeared by 0.1 eV, and their lifetimes, which would smooth peaks and dips, are left out.", "A reflectance is a flat surface's at normal incidence, and the colour is that of its mirror reflection in daylight. They and ε are means over polarisations. The film is free-standing and has that mean ε, and the sunlight is AM1.5G. The sphere is far smaller than the wavelength, and a value for a range is a mean over photon energy.", "r²SCAN+rVV10 misplaces the f levels of La, so the transitions from or to them are unreliable.", "The lowest plasmon is taken as the first energy at which ε₁ rises through zero with an ε₂ under 2, or under 5 if that zero is sharp. The strongest peak of energy loss can lie far higher."], "caution": "The crystal's structure or ground state is in some doubt; see the notes after the results.", "values": {"unscreened_plasma_energy_of_free_electrons_eV": 3.16, "least_unscreened_plasma_energy_over_polarisations_eV": 2.9, "polarisation_of_plasmon_and_onset": "in the direction in which the crystal conducts best", "lowest_plasmon_eV": 1.17, "interband_onset_eV": null, "width_of_clear_window_above_plasmon_eV": 0.06, "reflectance_percent": {"450 nm": 24, "550 nm": 27, "633 nm": 27, "650 nm": 27}, "permittivity_at_633_nm": {"ε1": 7.0, "ε2": 5.3}, "interband_ε2": {"0.5 eV": 10, "0.75 eV": 2.1, "1 eV": 1.2, "1.25 eV": 1.6, "1.5 eV": 2.4, "2 eV": 5.4, "3 eV": 4.7, "5 eV": 8.1}, "colour_CIELAB": {"L*": 59, "a*": -1, "b*": 4, "C*": 4}, "sunlight_absorbed_by_an_opaque_piece_percent": 68, "daylight_through_a_10_nm_film_percent": 55, "width_of_hyperbolic_range_eV": 0.0, "absorption_of_a_small_sphere_in_water_um2_per_um3": {"400 to 700 nm": 12, "700 to 1350 nm": 12}, "mean_interband_ε2_from_800_to_2500_nm": 2.5}, "structure": {"cell": {"a": 13.431, "b": 6.026, "c": 8.076, "beta": 107.44}, "sites": [["La", "4e", 0, 0.032, 0.25], ["La", "8f", 0.1397, 0.4996, 0.57], ["C", "4e", 0, 0.4538, 0.25], ["Se", "8f", 0.1748, 0.0006, 0.0874]], "relaxed_in": "r²SCAN+rVV10", "starting_structure": "a calculated one from the Alexandria database"}, "ground_state": {"method": "r²SCAN+rVV10", "program": "dft", "energy_above_hull_meV_per_atom": 34, "magnetic_order": "none"}, "notes_on_the_results": {"notes": ["The free electrons' plasma energy is 3.16 eV (3.3 at 15° from c, 3.2 along b and 2.9 at 33° from a). The plasmon is given for light polarised in the direction in which the crystal conducts best. With the transitions between bands, the lowest plasmon lies at 1.17 eV, where that polarisation's ε₁ rises through zero and ε₂, with the free electrons' part, is 1.6.", "Up to 8 eV, the mean ε₂ of the transitions between bands has local peaks of 5.9 at 2.2 eV and 9.0 at 5.8 eV. For light polarised in the direction in which the crystal conducts best, the ε₂ of the transitions between bands is already over 1 at 0.3 eV, the lowest energy that is looked at, so no onset is given. But it falls under 1 higher up. Counting only energies below 5 eV, it stays there longest from 0.91 eV, and that stretch ends at 1.23 eV. It stays under 1 from the plasmon up to 1.23 eV, which is a clear window of 0.06 eV, less than the transitions are smeared by.", "At 633 nm, depending on the polarisation, the reflectance runs from 26 to 28%, a contrast of 2 points.", "Between 0.5 and 5 eV, a small sphere of it in water absorbs with its most prominent peak at 1.01 eV, where its cross-section for each volume is 35 μm² per μm³ and ε is −3.9 + 2.0i for the polarisation that absorbs most. The sphere's plasmon needs ε₁ near −3.5 and a small ε₂.", "From 6.83 eV to 7.05 eV, ε₁ is negative for one polarisation and positive for another, and that is the widest of several such stretches. But to count as hyperbolic it has to be larger in size than ε₂ in both, and no such range is 0.05 eV wide. Within that stretch it comes nearest at 6.89 eV, where ε is −0.88 + 10i along b and 0.67 + 7.7i at 27° from a.", "The remaining notes are on the crystal's structure and ground state.", "Another structure of this formula, one from Alexandria in space group Fddd, lies 29 meV per atom below the crystal."]}, "run_times": {"this_property": ["r²SCAN+rVV10 single point with independent-particle optics (12 atoms, 245 k-points, 229 bands, k·p interpolation between the k-points): 3.2 min on 16 vCPUs (Intel Xeon)."]}}